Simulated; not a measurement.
{"formula": "Ba2SrO3", "space_group": "Immm", "property": "relaxed structure and formation energy", "method": {"name": "r²SCAN", "program": "dft", "known_error": "On oxides and halides in our tests, it missed measured formation enthalpies by 0.07 eV per atom and volumes by 1% on average. Its competing phases and elements may have used any of our builds. Put on one zero, their energies agreed within 0.13 meV per atom in nine of ten, but about one magnetic run in fifty ended in another state."}, "notes": ["A learned potential took the relaxation's first steps, and DFT finished it. No distortion of lower symmetry was looked for, except any that an order of spins or orbitals brings, so the crystal may be unstable against one.", "The hull is built from a list of measured and predicted phases of these elements, in the same method. Most of those were relaxed by a learned potential and then loosely by DFT, which in a few left the potential's cell as it was.", "A label such as O1 counts that element's sites, in the structure's order.", "The formation energy is relative to bcc Ba, fcc Sr (ferromagnetic in r²SCAN, unlike the real metal; the moments lower that metal by about 8 meV per Sr atom) and O₂ molecules.", "The gap in r²SCAN is typically 20 to 30% too narrow, by our tests."], "values": {"formation_energy_eV_per_atom": -2.81, "energy_above_hull_meV_per_atom": 21, "cohesive_energy_eV_per_atom": 5.21, "band_gap_eV": 2.58, "gap_is_direct": true, "least_direct_gap_eV": 2.58, "density_g_per_cm3": 5.71, "volume_Å3_per_atom": 19.89, "magnetic_order": "none", "dimensions_of_bonding": 3, "is_polar": false, "nearest_neighbours_Å": {"Sr–O": 2.61, "Ba–O": 2.7}, "neighbours": {"Ba": "6 O (2 at 2.70, 2 at 2.71 and 2 at 2.83 Å) [BaO₆ octahedron, angles 85 to 93°]", "Sr": "6 O (4 at 2.61 and 2 at 2.71 Å) [SrO₆ octahedron, angles 86 to 94°]", "O1": "4 Ba at 2.70 Å and 2 Sr at 2.71 Å", "O2": "2 Sr at 2.61 Å and 4 Ba (2 at 2.71 and 2 at 2.83 Å)"}, "shortest_distances_of_other_pairs_Å": {"Ba–Ba": 3.81, "Sr–Sr": 3.81, "Ba–Sr": 3.82}, "lowest_mixture_of_other_formulas": [{"formula": "BaO", "space_group": "Fm-3m", "share_of_atoms": 0.667, "formation_energy_eV_per_atom": -2.759, "structure_is_from": "the Materials Project"}, {"formula": "SrO", "space_group": "Fm-3m", "share_of_atoms": 0.333, "formation_energy_eV_per_atom": -2.976, "structure_is_from": "the Materials Project"}], "energy_above_that_mixture_meV_per_atom": 21}, "structure": {"cell": {"a": 3.813, "b": 5.417, "c": 11.556}, "sites": [["Ba", "4i", 0, 0, 0.3346], ["Sr", "2a", 0, 0, 0], ["O", "2d", 0.5, 0, 0.5], ["O", "4j", 0.5, 0, 0.154]], "relaxed_in": "r²SCAN", "before_relaxation": {"source": "a calculated one from the Alexandria database", "space_group": "Immm", "cell": {"a": 3.861, "b": 5.486, "c": 11.679}, "sites": [["Ba", "4i", 0, 0, 0.3348], ["Sr", "2a", 0, 0, 0], ["O", "2d", 0.5, 0, 0.5], ["O", "4j", 0.5, 0, 0.154]]}}, "notes_on_the_results": {"notes": ["Through its 6 O, Ba shares edges with 7 Ba and 5 Sr, and corners with 4 Ba (Ba–O–Ba 174 to 180°) and 2 Sr. Through its 6 O, Sr shares edges with 10 Ba and 2 Sr, and corners with 4 Ba and 2 Sr (Sr–O–Sr 180°).", "Another structure of this formula, one from Alexandria in space group Fddd, lies 2 meV per atom below the crystal, which counts as a tie, and has nearly the same volume.", "No moments survive from a start with parallel spins.", "The band gap is direct, at the zone-boundary point k = (0, 0, 1). Here k is in the reciprocal axes of the conventional cell."]}, "run_times": {"relaxation_and_ground_state": ["The learned potential PET-MAD, first guess at the structure, which DFT may not use (6 atoms): 13 s on 4 vCPUs (AMD EPYC).", "r²SCAN single point, 2 runs (6 atoms): 8 s (72 k-points, spin-polarised) and 8 s (320 k-points) on 4 vCPUs (AMD EPYC).", "r²SCAN relaxation (6 atoms, 72 k-points, 5 steps): 11 s on 4 vCPUs (AMD EPYC).", "r²SCAN single point with band energies, 2 runs (6 atoms, 72 k-points): 6 s (bands at 4 k-points) and 8 s (bands at 108 k-points) on 4 vCPUs (AMD EPYC).", "Together these used 3.6 vCPU-minutes."]}}